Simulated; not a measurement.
{"formula": "Y2RhCu", "space_group": "Amm2", "property": "electric field gradients and quadrupole couplings", "method": {"name": "r²SCAN", "program": "dft", "known_error": "In our tests on 74 crystals, 83 quadrupole couplings of various elements lay typically 10% from the measured ones, and within 25% four times in five, though small ones can be far off."}, "notes": ["The gradients are for atoms at rest. Vzz is the tensor's principal value of largest size. A coupling is the size of eQVzz/h, for the isotope's tabulated quadrupole moment Q (Stone, IAEA, INDC(NDS)-0833, 2021). A site's number counts its element's sites in the structure's order."], "caution": "Some of these results are doubtful; see the notes after them.", "values": {"sites": {"Y1": {"Vzz_1e21_V_per_m2": -1.56, "asymmetry": 0.62}, "Y2": {"Vzz_1e21_V_per_m2": 3.86, "asymmetry": 0.48}, "Rh": {"Vzz_1e21_V_per_m2": -4.54, "asymmetry": 0.58}, "Cu": {"Vzz_1e21_V_per_m2": -3.69, "asymmetry": 0.79, "Vzz_axis": "along a", "isotope": "63Cu", "quadrupole_coupling_size_MHz": 19.6, "highest_NQR_line_MHz": 10.8}}}, "structure": {"cell": {"a": 4.304, "b": 3.82, "c": 10.386}, "sites": [["Y", "2a", 0, 0, 0], ["Y", "2b", 0.5, 0, 0.2781], ["Rh", "2a", 0, 0, 0.7189], ["Cu", "2b", 0.5, 0, 0.5668]], "relaxed_in": "r²SCAN", "starting_structure": "a calculated one from the Alexandria database"}, "ground_state": {"method": "r²SCAN", "program": "dft", "energy_above_hull_meV_per_atom": 15, "magnetic_order": "none"}, "notes_on_the_results": {"notes": ["By Löwdin's projections, Cu's d orbitals hold 9.70 electrons, and dxy + dx²−y² − (dxz + dyz)/2 − dz² is +0.01, with z along the axis of Vzz. These counts move charge from anions to cations, so they compare only between sites with like neighbours, and to about 0.03 electron. A positive imbalance makes Vzz more positive, but uneven p orbitals, which aren't counted, often outweigh it.", "At Y1, Y2 and Rh, a coarser mesh of k-points may change the gradient by up to a quarter, or by 0.04 × 10²¹ V/m² where it is small.", "The remaining notes are on the crystal's structure and ground state.", "The crystal lies 15 meV per atom above another structure of this formula, one from OQMD in space group P2_1/m."]}, "run_times": {"this_property": ["r²SCAN single point with electric field gradients, 2 runs (4 atoms): 19 s (4,680 k-points) and 43 s (12,160 k-points) on 16 vCPUs (AMD EPYC).", "r²SCAN single point (4 atoms, 2,808 k-points): 71 s on 4 vCPUs (AMD EPYC).", "Together these used 21 vCPU-minutes."]}}